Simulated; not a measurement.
{"case": "Mg in place of Ge or Si at the interface of Ge on Si₀.₂₅Ge₀.₇₅(001)", "method": "The results below are calculated by density functional theory, and not measured. Each follows the name of its functional. The learned potential PET-MAD relaxed 184 starting structures. From its lowest and displacements of the best, r²SCAN in our DFT code (PAW, 500 eV, Gaussian smearing of 0.1 eV) relaxed 31 to 0.02 eV/Å on a shifted 3×3 k-mesh, and gave the listed sites' values on 7×7. The cell keeps the clean superlattice's size. HSE06, also in our DFT code, ran on the whole cell at r²SCAN's structures. Its value is its difference from r²SCAN on 2×2, added to r²SCAN's. Taking that on 2×2 with another shift instead moves the energies and shifts that are given by up to 0.01 eV. For 4 of HSE06's sites our DFT code warned that a state with a gap or unpaired electrons might lie lower, which wasn't pursued. Band edges are the bulk crystal's in the same functional, placed in the cell by the potential at its atoms. For the lower density, only each region's lowest site, and any undistorted rival of a distorted one, were relaxed again by r²SCAN in a wider cell, with spin where they had it and values on 4×4. The meshes leave a change of under about 0.03 eV between the densities unresolved. A site has spin only where a moment is given. Nothing has spin–orbit coupling.", "check_against_measurements": "Eight partition energies, of B, P and As between Si or Ge and SiGe and of Be and Zn at junctions on GaAs and InP, were compared with values worked out from measured concentrations, after scaling to the measured alloy where that differed. r²SCAN had the preferred side right in all eight and missed them by 0.05 eV (root mean square), and HSE06 by 0.07 eV, against 0.12 eV for guessing no preference. Arsenic was tested only against Ge, and the values on Si are means over two ordered alloys, of which that with 25% Ge gave P no preference. No measurement tested the segregation energies to the interface itself, the shifts, the offsets, any interstitial, any other dopant or host, or any other sort of junction.", "numerical_checks": "In 13 cases at such junctions, r²SCAN single points in VASP came within 0.02 eV of our DFT code's for one segregation energy each and any shift, and a finer k-mesh moved those by up to 0.02 eV. A longer search found no lower site for that energy. In eight more, with Li, Na, Cu, Br, Tl, Pb, Sc and Cd, r²SCAN in VASP came within 0.03 eV.", "limits": "This is one ordered interface at 0 K, with one dopant atom in each cell. It has no steps, dislocations, vacancies, clusters or second phases, which can dominate a real sample, and nothing tests whether so much of the dopant would dissolve.", "interface": "Calculated figures here are r²SCAN's, unless another method is named. The cell is a coherent (001) superlattice of 28 Å of Si₀.₂₅Ge₀.₇₅ and 29 Å of Ge, in the diamond structure, at r²SCAN's lattice constant of Si₀.₂₅Ge₀.₇₅ (a = 5.610 Å). The Ge is compressed by 1.2% in the plane. The Si₀.₂₅Ge₀.₇₅ is an ordered stand-in for the random alloy, in which every atom has one Si and three Ge neighbours. Its planes come in pairs, alternately of pure Ge and half Si, and it ends at both faces in one plane of pure Ge. The atoms and the period were relaxed in r²SCAN from the ideal lattice's sites. No intermixed or stepped interface was tried, and there are no dislocations.", "definitions": "The segregation energy is that of the cell with Mg on the lowest site found at the interface, less that with it on the lowest found in one side's interior, both in place of Ge or Si. It is negative where the dopant prefers the interface, which reaches from about 3.7 Å under the boundary to 2.9 Å over it. The boundary is the height at which Si₀.₂₅Ge₀.₇₅, below, meets Ge. The energies in sites count from that lowest site at the interface. Every cell is neutral and has one dopant, so in an interior too the dopants form a sheet. Its carriers can pass to the other side, 1 to 2 nm away, so that reference isn't a bulk crystal's at a set Fermi level. The shift is the rise that the dopant gives to the bands of Ge against those of Si₀.₂₅Ge₀.₇₅, from the electrostatic potential at each side's deep atoms, followed along its slope to the boundary. Only one of the cell's two interfaces is doped. An offset is the edge of Ge less that of Si₀.₂₅Ge₀.₇₅. Mg was also tried as an interstitial, with DFT only where the potential put that near the lowest. Sites that replace different atoms are compared at the chemical potentials that the crystals SiGe₃ and Ge set.", "warnings": ["The alloy is one ordered arrangement. In r²SCAN two such alloys on Si departed from a steady trend with Ge by about 0.1 eV in the conduction offset and 0.06 eV in donors' energies, so smaller values needn't have a random alloy's sign."], "dopant_density_in_1e14_per_cm2": 1.59, "segregation_energy_eV": {"from the interior of Si₀.₂₅Ge₀.₇₅": {"r2SCAN": -0.21, "HSE06": -0.18}, "from the interior of Ge": {"r2SCAN": 0.02, "HSE06": 0.03}}, "band_offset_shift_eV": {"r2SCAN": null, "HSE06": null}, "lowest_site_at_the_interface": {"relaxed_in": "r2SCAN", "place": "the second atomic layer of Ge", "sort": "in place of Ge", "height_over_the_boundary_A": 2.1, "neighbours": "4 Ge at 2.57 to 2.59 Å", "replaces_atom": 85}, "partition_energy_eV": {"inside Ge less inside Si₀.₂₅Ge₀.₇₅": {"r2SCAN": -0.23, "HSE06": -0.21}}, "band_offsets_eV": {"r2SCAN": {"clean": {"valence": 0.2, "conduction": 0.07}}, "HSE06": {"clean": {"valence": 0.21, "conduction": 0.06}}}, "at_a_lower_density_in_r2SCAN": {"dopant_density_in_1e14_per_cm2": 0.79, "segregation_energy_eV": {"from the interior of Si₀.₂₅Ge₀.₇₅": -0.25, "from the interior of Ge": 0.05}, "band_offset_shift_eV": null, "neighbours_at_the_interface": "4 Ge at 2.53 Å"}, "sites": [{"relaxed_in": "r2SCAN", "place": "the interior of Si₀.₂₅Ge₀.₇₅", "sort": "in place of Ge", "height_over_the_boundary_A": -16.1, "neighbours": "1 Si at 2.57 Å and 3 Ge at 2.58 to 2.59 Å", "replaces_atom": 33, "counts_as_the_interface": false, "energy_eV": {"r2SCAN": 0.22}}, {"relaxed_in": "r2SCAN", "place": "the interior of Si₀.₂₅Ge₀.₇₅", "sort": "in place of Si", "height_over_the_boundary_A": -14.7, "neighbours": "1 Si at 2.58 Å and 3 Ge at 2.58 Å", "replaces_atom": 37, "counts_as_the_interface": false, "energy_eV": {"r2SCAN": 0.21, "HSE06": 0.18}}, {"relaxed_in": "r2SCAN", "place": "the sixth atomic layer of Si₀.₂₅Ge₀.₇₅", "sort": "in place of Si", "height_over_the_boundary_A": -7.8, "neighbours": "1 Si at 2.58 Å and 3 Ge at 2.58 to 2.59 Å", "replaces_atom": 57, "counts_as_the_interface": false, "energy_eV": {"r2SCAN": 0.21}}, {"relaxed_in": "r2SCAN", "place": "the third atomic layer of Si₀.₂₅Ge₀.₇₅", "sort": "in place of Si", "height_over_the_boundary_A": -3.5, "neighbours": "1 Si at 2.57 Å and 3 Ge at 2.58 to 2.59 Å", "replaces_atom": 69, "counts_as_the_interface": true, "energy_eV": {"r2SCAN": 0.21}, "band_offset_shift_eV": {"r2SCAN": null}}, {"relaxed_in": "r2SCAN", "place": "the second atomic layer of Si₀.₂₅Ge₀.₇₅", "sort": "in place of Si", "height_over_the_boundary_A": -2.1, "neighbours": "1 Si at 2.56 Å and 3 Ge at 2.56 to 2.60 Å", "replaces_atom": 73, "counts_as_the_interface": true, "energy_eV": {"r2SCAN": 0.19}, "band_offset_shift_eV": {"r2SCAN": null}}, {"relaxed_in": "r2SCAN", "place": "the first atomic layer of Si₀.₂₅Ge₀.₇₅", "sort": "in place of Ge", "height_over_the_boundary_A": -0.7, "neighbours": "1 Si at 2.56 Å and 3 Ge at 2.56 to 2.60 Å", "replaces_atom": 77, "counts_as_the_interface": true, "energy_eV": {"r2SCAN": 0.18}, "band_offset_shift_eV": {"r2SCAN": null}}, {"relaxed_in": "r2SCAN", "place": "the first atomic layer of Ge", "sort": "in place of Ge", "height_over_the_boundary_A": 0.7, "neighbours": "4 Ge at 2.56 to 2.60 Å", "replaces_atom": 81, "counts_as_the_interface": true, "energy_eV": {"r2SCAN": 0.02, "HSE06": 0.01}, "band_offset_shift_eV": {"r2SCAN": null, "HSE06": null}}, {"relaxed_in": "r2SCAN", "place": "the second atomic layer of Ge", "sort": "in place of Ge", "height_over_the_boundary_A": 2.1, "neighbours": "4 Ge at 2.57 to 2.59 Å", "replaces_atom": 85, "counts_as_the_interface": true, "energy_eV": {"r2SCAN": 0.0, "HSE06": 0.0}, "band_offset_shift_eV": {"r2SCAN": null, "HSE06": null}}, {"relaxed_in": "r2SCAN", "place": "the interior of Ge", "sort": "in place of Ge", "height_over_the_boundary_A": 13.6, "neighbours": "4 Ge at 2.57 to 2.58 Å", "replaces_atom": 117, "counts_as_the_interface": false, "energy_eV": {"r2SCAN": -0.02, "HSE06": -0.03}}], "change_in_an_electrons_potential_energy": {"about": "In r²SCAN, with the dopant on that lowest site: the median over the other atoms in slices of 4 Å, against the deep atoms of Si₀.₂₅Ge₀.₇₅.", "height_over_the_boundary_A": [-26, -22, -18, -14, -11, -6, -2, 2, 6, 10, 14, 18, 22, 26], "eV": [-0.04, -0.03, -0.02, 0.0, 0.02, 0.05, 0.13, 0.11, 0.08, 0.0, -0.03, -0.05, -0.05, -0.05]}, "why_null": ["For r²SCAN's shift, HSE06's shift, the lower density's shift and a shift in sites: the doped cell has a partly filled band or bent bands, so that the shift depends on where it's read."], "structures": {"about": "Cartesian positions in Å, both relaxed in r²SCAN. The doped one has the lowest site at the interface, and began from PET-MAD's relaxed structure. Atoms count from 1.", "cell": [[7.9337, 0.0, 0.0], [0.0, 7.9337, 0.0], [0.0, 0.0, 56.6369]], "boundary_z": 28.04, "clean": ["Ge 3.970 2.015 0.713", "Ge 0.004 5.982 0.713", "Ge 3.971 5.920 0.713", "Ge 0.004 1.953 0.713", "Si 0.030 0.001 2.122", "Si 3.997 3.967 2.122", "Ge 3.938 0.001 2.108", "Ge -0.028 3.967 2.108", "Si 1.968 0.000 3.495", "Si 5.935 3.967 3.495", "Ge 5.970 0.001 3.479", "Ge 2.004 3.967 3.479", "Ge 1.986 1.965 4.889", "Ge 5.952 5.932 4.889", "Ge 1.985 5.969 4.889", "Ge 5.952 2.003 4.889", "Ge 3.969 2.007 6.322", "Ge 0.002 5.974 6.322", "Ge 3.969 5.927 6.322", "Ge 0.002 1.960 6.322", "Si 0.023 0.000 7.724", "Si 3.990 3.967 7.724", "Ge 3.944 0.000 7.723", "Ge -0.023 3.967 7.723", "Si 1.964 0.000 9.097", "Si 5.931 3.967 9.097", "Ge 5.973 0.000 9.094", "Ge 2.006 3.967 9.094", "Ge 1.984 1.962 10.497", "Ge 5.951 5.929 10.497", "Ge 1.984 5.972 10.497", "Ge 5.950 2.005 10.497", "Ge 3.967 2.005 11.931", "Ge 0.001 5.972 11.931", "Ge 3.967 5.928 11.930", "Ge 0.000 1.961 11.930", "Si 0.020 0.000 13.332", "Si 3.988 3.967 13.331", "Ge 3.945 0.000 13.333", "Ge -0.022 3.967 13.333", "Si 1.962 0.000 14.704", "Si 5.929 3.967 14.705", "Ge 5.972 -0.001 14.704", "Ge 2.006 3.966 14.704", "Ge 1.983 1.961 16.106", "Ge 5.949 5.928 16.106", "Ge 1.982 5.972 16.105", "Ge 5.949 2.005 16.106", "Ge 3.966 2.004 17.539", "Ge -0.001 5.971 17.539", "Ge 3.966 5.928 17.539", "Ge -0.001 1.961 17.539", "Si 0.019 0.000 18.939", "Si 3.986 3.966 18.939", "Ge 3.944 -0.001 18.942", "Ge -0.023 3.966 18.942", "Si 1.960 -0.001 20.312", "Si 5.927 3.966 20.312", "Ge 5.972 -0.001 20.313", "Ge 2.005 3.966 20.313", "Ge 1.981 1.960 21.714", "Ge 5.948 5.926 21.714", "Ge 1.981 5.973 21.714", "Ge 5.948 2.006 21.714", "Ge 3.964 2.002 23.147", "Ge -0.003 5.969 23.147", "Ge 3.964 5.931 23.147", "Ge -0.003 1.964 23.147", "Si 0.015 0.000 24.541", "Si 3.982 3.966 24.541", "Ge 3.946 -0.001 24.557", "Ge -0.021 3.966 24.557", "Si 1.952 -0.001 25.914", "Si 5.919 3.966 25.914", "Ge 5.978 -0.001 25.928", "Ge 2.011 3.966 25.929", "Ge 1.978 1.952 27.324", "Ge 5.945 5.919 27.324", "Ge 1.978 5.980 27.323", "Ge 5.945 2.013 27.323", "Ge 3.962 1.975 28.755", "Ge -0.005 5.942 28.755", "Ge 3.962 5.959 28.755", "Ge -0.005 1.992 28.755", "Ge -0.013 0.000 30.176", "Ge 3.954 3.967 30.176", "Ge 3.972 0.000 30.192", "Ge 0.005 3.967 30.192", "Ge 1.976 0.000 31.605", "Ge 5.943 3.967 31.606", "Ge 5.951 0.000 31.622", "Ge 1.984 3.967 31.621", "Ge 1.980 1.980 33.043", "Ge 5.947 5.946 33.044", "Ge 1.980 5.954 33.043", "Ge 5.947 1.987 33.043", "Ge 3.964 1.982 34.473", "Ge -0.003 5.949 34.473", "Ge 3.964 5.952 34.473", "Ge -0.003 1.985 34.473", "Ge -0.004 0.001 35.902", "Ge 3.963 3.967 35.901", "Ge 3.966 0.000 35.904", "Ge -0.001 3.967 35.904", "Ge 1.981 0.000 37.332", "Ge 5.948 3.967 37.331", "Ge 5.949 0.000 37.334", "Ge 1.982 3.967 37.334", "Ge 1.982 1.983 38.762", "Ge 5.948 5.950 38.762", "Ge 1.981 5.951 38.762", "Ge 5.948 1.984 38.762", "Ge 3.965 1.984 40.192", "Ge -0.002 5.950 40.192", "Ge 3.965 5.951 40.192", "Ge -0.002 1.984 40.192", "Ge -0.001 0.000 41.621", "Ge 3.966 3.967 41.622", "Ge 3.966 0.000 41.622", "Ge -0.001 3.967 41.622", "Ge 1.983 0.001 43.051", "Ge 5.950 3.967 43.052", "Ge 5.950 0.001 43.051", "Ge 1.983 3.968 43.051", "Ge 1.983 1.985 44.481", "Ge 5.950 5.951 44.481", "Ge 1.983 5.951 44.481", "Ge 5.950 1.984 44.481", "Ge 3.966 1.984 45.911", "Ge 0.000 5.951 45.911", "Ge 3.966 5.950 45.911", "Ge 0.000 1.983 45.911", "Ge 0.001 0.000 47.342", "Ge 3.968 3.967 47.342", "Ge 3.966 0.001 47.340", "Ge 0.000 3.967 47.340", "Ge 1.985 0.001 48.772", "Ge 5.952 3.968 48.772", "Ge 5.949 0.001 48.769", "Ge 1.983 3.968 48.769", "Ge 1.984 1.986 50.200", "Ge 5.951 5.953 50.200", "Ge 1.985 5.950 50.200", "Ge 5.951 1.983 50.200", "Ge 3.968 1.988 51.630", "Ge 0.001 5.955 51.630", "Ge 3.968 5.947 51.630", "Ge 0.001 1.980 51.630", "Ge 0.006 0.001 53.068", "Ge 3.972 3.967 53.068", "Ge 3.965 0.000 53.051", "Ge -0.002 3.968 53.052", "Ge 1.995 0.001 54.497", "Ge 5.961 3.967 54.498", "Ge 5.944 0.001 54.481", "Ge 1.976 3.968 54.481", "Ge 1.987 1.993 55.918", "Ge 5.954 5.960 55.918", "Ge 1.987 5.942 55.918", "Ge 5.954 1.975 55.918"], "doped": ["Ge 4.001 2.025 0.695", "Ge 0.034 5.992 0.695", "Ge 4.001 5.930 0.695", "Ge 0.034 1.964 0.695", "Si 0.061 0.011 2.100", "Si 4.028 3.978 2.100", "Ge 3.969 0.011 2.086", "Ge 0.002 3.978 2.086", "Si 1.998 0.011 3.469", "Si 5.965 3.978 3.469", "Ge 6.001 0.011 3.453", "Ge 2.034 3.978 3.453", "Ge 2.015 1.976 4.858", "Ge 5.982 5.942 4.858", "Ge 2.015 5.980 4.858", "Ge 5.982 2.013 4.858", "Ge 3.998 2.018 6.288", "Ge 0.032 5.984 6.287", "Ge 3.999 5.938 6.288", "Ge 0.032 1.971 6.287", "Si 0.052 0.011 7.685", "Si 4.019 3.978 7.686", "Ge 3.974 0.011 7.684", "Ge 0.008 3.978 7.684", "Si 1.993 0.011 9.054", "Si 5.961 3.978 9.054", "Ge 6.003 0.011 9.051", "Ge 2.035 3.978 9.051", "Ge 2.013 1.972 10.450", "Ge 5.981 5.940 10.450", "Ge 2.013 5.983 10.450", "Ge 5.980 2.016 10.450", "Ge 3.997 2.016 11.878", "Ge 0.030 5.984 11.880", "Ge 3.997 5.940 11.878", "Ge 0.030 1.972 11.880", "Si 0.050 0.011 13.278", "Si 4.016 3.978 13.273", "Ge 3.974 0.011 13.277", "Ge 0.007 3.978 13.277", "Si 1.992 0.011 14.646", "Si 5.957 3.978 14.643", "Ge 6.000 0.011 14.645", "Ge 2.036 3.978 14.642", "Ge 2.013 1.974 16.041", "Ge 5.976 5.937 16.041", "Ge 2.013 5.982 16.041", "Ge 5.976 2.018 16.041", "Ge 3.995 2.017 17.474", "Ge 0.028 5.979 17.467", "Ge 3.995 5.938 17.474", "Ge 0.028 1.976 17.466", "Si 0.048 0.011 18.853", "Si 4.014 3.978 18.874", "Ge 3.973 0.011 18.871", "Ge 0.006 3.978 18.871", "Si 1.981 0.011 20.226", "Si 5.958 3.978 20.242", "Ge 6.009 0.011 20.228", "Ge 2.031 3.978 20.243", "Ge 2.001 1.963 21.631", "Ge 5.984 5.945 21.632", "Ge 2.001 5.992 21.631", "Ge 5.983 2.010 21.632", "Ge 3.992 1.993 23.044", "Ge 0.026 5.985 23.075", "Ge 3.992 5.962 23.044", "Ge 0.026 1.970 23.075", "Si 0.043 0.011 24.482", "Si 4.011 3.978 24.388", "Ge 3.973 0.011 24.484", "Ge 0.010 3.977 24.481", "Si 1.985 0.011 25.852", "Si 5.910 3.978 25.779", "Ge 6.000 0.011 25.867", "Ge 2.079 3.978 25.797", "Ge 2.013 1.997 27.236", "Ge 5.959 5.894 27.230", "Ge 2.013 5.959 27.236", "Ge 5.960 2.061 27.231", "Ge 3.989 1.996 28.701", "Ge 0.016 5.891 28.608", "Ge 3.989 5.961 28.701", "Ge 0.017 2.064 28.610", "Mg 0.020 0.010 30.152", "Ge 3.983 3.979 30.144", "Ge 4.008 0.012 30.146", "Ge 0.032 3.978 30.152", "Ge 2.091 0.012 31.704", "Ge 5.968 3.979 31.587", "Ge 5.899 0.012 31.723", "Ge 2.015 3.979 31.602", "Ge 2.051 2.009 33.072", "Ge 5.941 5.940 33.072", "Ge 2.051 5.949 33.071", "Ge 5.941 2.018 33.072", "Ge 3.995 2.041 34.556", "Ge 0.029 5.955 34.475", "Ge 3.995 5.918 34.556", "Ge 0.029 2.003 34.475", "Ge 0.027 0.012 35.902", "Ge 3.996 3.980 36.014", "Ge 3.997 0.012 35.920", "Ge 0.031 3.979 35.918", "Ge 2.006 0.012 37.348", "Ge 6.005 3.979 37.385", "Ge 5.985 0.012 37.350", "Ge 1.989 3.979 37.387", "Ge 2.004 1.986 38.792", "Ge 5.990 5.971 38.792", "Ge 2.004 5.972 38.792", "Ge 5.990 1.987 38.792", "Ge 3.997 1.993 40.209", "Ge 0.030 5.972 40.228", "Ge 3.997 5.966 40.209", "Ge 0.030 1.986 40.227", "Ge 0.031 0.012 41.660", "Ge 3.997 3.979 41.634", "Ge 3.998 0.012 41.640", "Ge 0.031 3.979 41.641", "Ge 2.019 0.012 43.074", "Ge 5.979 3.979 43.065", "Ge 5.976 0.012 43.074", "Ge 2.016 3.979 43.065", "Ge 2.017 1.998 44.496", "Ge 5.979 5.960 44.496", "Ge 2.017 5.960 44.496", "Ge 5.979 1.997 44.496", "Ge 3.998 1.998 45.924", "Ge 0.031 5.962 45.920", "Ge 3.998 5.959 45.924", "Ge 0.031 1.995 45.920", "Ge 0.032 0.012 47.348", "Ge 3.999 3.978 47.354", "Ge 3.998 0.012 47.347", "Ge 0.031 3.978 47.347", "Ge 2.016 0.011 48.775", "Ge 5.985 3.978 48.777", "Ge 5.981 0.011 48.773", "Ge 2.013 3.978 48.775", "Ge 2.015 1.996 50.201", "Ge 5.983 5.964 50.201", "Ge 2.015 5.961 50.201", "Ge 5.983 1.993 50.201", "Ge 3.999 1.998 51.627", "Ge 0.033 5.966 51.628", "Ge 3.999 5.958 51.627", "Ge 0.033 1.990 51.628", "Ge 0.037 0.011 53.063", "Ge 4.004 3.978 53.062", "Ge 3.996 0.011 53.045", "Ge 0.029 3.978 53.045", "Ge 2.026 0.011 54.488", "Ge 5.992 3.978 54.487", "Ge 5.974 0.011 54.471", "Ge 2.007 3.978 54.471", "Ge 2.017 2.003 55.904", "Ge 5.984 5.970 55.904", "Ge 2.017 5.952 55.904", "Ge 5.984 1.985 55.904"]}, "run_times": ["r²SCAN relaxation in our DFT code, 32 runs (160 to 161 atoms): 164 to 1,067 s each on 16 vCPUs (AMD EPYC, Intel Xeon).", "search of the dopant's sites with the learned potential PET-MAD (160 atoms): 292 s on 16 vCPUs (Intel Xeon).", "r²SCAN single point in our DFT code, 12 runs (2 to 160 atoms): 6 to 115 s each on 16 vCPUs (AMD EPYC).", "r²SCAN single point in our DFT code, 19 runs (160 atoms): 211 to 317 s each on 32 vCPUs (AMD EPYC).", "r²SCAN relaxation in our DFT code, 13 runs (160 to 320 atoms): 189 to 1,093 s each on 32 vCPUs (AMD EPYC).", "r²SCAN single point in our DFT code, 13 runs (160 to 320 atoms): 251 to 707 s each on 60 vCPUs (AMD EPYC, Intel Xeon).", "HSE06 single point in our DFT code, 10 runs (160 atoms): 144 to 216 s each on 32 vCPUs (AMD EPYC).", "HSE06 single point in our DFT code, 2 runs (2 to 8 atoms): 11 to 18 s each on 16 vCPUs (AMD EPYC).", "r²SCAN band edges of a bulk crystal in our DFT code, 4 runs (2 to 8 atoms): 4 to 10 s each on 16 vCPUs (AMD EPYC).", "HSE06 band edges of a bulk crystal in our DFT code, 2 runs (2 to 8 atoms): 7 to 23 s each on 16 vCPUs (AMD EPYC)."]}